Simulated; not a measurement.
{"formula": "Na3LiCuTeO6", "space_group": "C2", "property": "magnetic ground state among collinear orders", "method": {"name": "r²SCAN+U (U = 3 eV on Cu)", "program": "dft", "known_error": "It can choose the wrong order, or give one to a crystal that really has none, and on three antiferromagnets of divalent Cu in our tests, r²SCAN with a U made the strongest coupling 1.3 to 1.9 times the measured one. Its competing phases and elements may have used any of our builds. Put on one zero, their energies agreed within 0.13 meV per atom in nine of ten, but about one magnetic run in fifty ended in another state."}, "notes": ["The moments are spins alone, and a site's is that within a sphere whose radius is about 0.4 of its atom's shortest bond.", "A label such as O1 counts that element's sites, in the structure's order.", "The values with spin–orbit coupling rest on a further run, with no atom moved and the spins started along c. All the others leave it out.", "In our tests on ten oxides and oxychlorides of divalent Cu, the gap in r²SCAN with a U missed measured ones by 0.4 eV on average, and was from 1.0 too narrow to 0.4 too wide."], "caution": "Some of these results are doubtful; see the notes after them.", "values": {"magnetic_order": "ferromagnetic", "kind_of_order_is_decided_in_this_method": false, "net_moment_μB_per_formula_unit": 1.0, "magnetisation_T": 0.089, "site_moments_μB": {"Cu": 0.71, "O1": 0.07, "O3": 0.07}, "with_spin_orbit": {"sizes_of_spin_moments_μB": {"Cu": 0.7}, "net_spin_moment_μB_per_formula_unit": 1.0}, "without_it_on_the_same_k_points": {"sizes_of_spin_moments_μB": {"Cu": 0.71}, "net_spin_moment_μB_per_formula_unit": 1.0}, "list_of_orders": [{"order": "spins opposed in none of the Cu–Cu pairs at 5.25 Å and all at 5.71 Å", "energy_meV_per_magnetic_atom": -0.2}, {"order": "spins opposed in half of the Cu–Cu pairs at 5.25 Å and none at 5.71 Å", "energy_meV_per_magnetic_atom": -0.1}, {"order": "parallel spins", "energy_meV_per_magnetic_atom": 0}, {"order": "spins opposed in half of the Cu–Cu pairs at 5.25 Å and all at 5.71 Å", "energy_meV_per_magnetic_atom": 0.0}, {"order": "spins opposed in all of the Cu–Cu pairs at 5.25 Å and all at 5.71 Å", "energy_meV_per_magnetic_atom": 0.1}]}, "structure": {"cell": {"a": 5.522, "b": 8.939, "c": 5.705, "beta": 111.6}, "sites": [["Na", "2a", 0, 0, 0], ["Na", "2a", 0, 0.3204, 0], ["Na", "2a", 0, 0.6708, 0], ["Li", "2b", 0, 0.1597, 0.5], ["Cu", "2b", 0, 0.8283, 0.5], ["Te", "2b", 0, 0.4911, 0.5], ["O", "4c", 0.2044, 0.6546, 0.709], ["O", "4c", 0.2111, 0.3428, 0.7237], ["O", "4c", 0.2408, 0.4897, 0.3167]], "relaxed_in": "r²SCAN+U (U = 3 eV on Cu)", "starting_structure": "a calculated one from the Open Quantum Materials Database"}, "ground_state": {"method": "r²SCAN+U", "program": "dft", "energy_above_hull_meV_per_atom": 10}, "notes_on_the_results": {"notes": ["By their coarse meshes of k-points, the list's energies can be several meV off.", "The lowest orders that were compared lie within 1 meV per magnetic atom of each other, so in this method the crystal would order only below about 10 K, if at all, unless other pairs of spins couple more strongly.", "The magnetic order is undecided, since the lowest states are too close to rank with confidence. One of them has opposed spins and no net moment, and the values are for another.", "No state is clearly lower than this one, of those found from seven collinear starts. The list's distances and energies, per Cu, are from rougher runs with fewer k-points, on the structure relaxed from parallel spins. With the full k-points, and relaxed only where that promised a gain, the best other state lies 0.2 meV per Cu lower. That is so slight that parallel spins are shown by convention. The gap depends on the order: in r²SCAN+U and on the same k-points, another state, with opposed spins and no net moment, has a gap that is 0.06 eV wider. In the rougher runs, an opposed order at +0.1 meV per Cu has a gap in r²SCAN+U that is 0.12 eV wider than parallel spins'. The list leaves out further states, from +0.3 up.", "The electrons with a U may settle in several states, and this is the lowest that a search found in this cell."]}}